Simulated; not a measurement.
{"formula": "CoPt3O6", "space_group": "Cmmm", "property": "orbital make-up of the electronic states", "method": {"name": "r²SCAN+U (U = 2.3 eV on Co), with Löwdin's projections of the states", "program": "our DFT code", "known_error": "In our tests on eleven compounds of Cr to Ni, VASP's U, which acts on other orbitals than our DFT code's, gave the d states 1 to 9 points more of the valence edge, in one made the lowest empty state another band's, and moved the d states' centre up by up to 0.4 eV and the anion's p down by up to 0.6 in the five where those were compared, while another choice of orbitals often changes a share by 10 to 60% of itself."}, "notes": ["Our DFT code projects the states on free atoms' orbitals, made orthogonal by Löwdin's method, and our own script averages over energy, so counts and shares are approximate.", "A shell's centre is the mean energy of the middle 80% of its filled states, over all its element's atoms, and its marks are the means around their 10% and 90% points. Its count includes its share of the bonds, so a formally empty shell has one too.", "What a shell has below the lowest energy that is counted, as in the 2s bands of N, O and F, is left out, so its count can be short.", "Energies are from the valence-band top, and states are counted down to −12 eV. A shell may have gaps between its marks, so its centre is a mean and needn't be a level. Weight in a distant band can pull a mark far out, and the centre too.", "The U lowers the filled states of the shell that it acts on and raises the empty ones, so these figures depend on its size.", "The shares of the highest filled and the lowest empty state are means over any states that are degenerate with them. Those within 0.3 eV can differ, since a flatter band nearby can outweigh that state.", "The rest of the states lies in shells that aren't named, such as most elements' outer s, or in no orbital, as between the atoms. Most metals' empty p shells aren't projected on, so their neighbours' counts and shares take in part of that weight.", "These states are calculated without spin–orbit coupling, which would split Pt 5d.", "The remaining notes are on the crystal's structure and ground state.", "In our tests on oxides, the gap in r²SCAN with a U missed measured ones by 0.5 eV on average, and was about as often too wide as too narrow.", "r²SCAN+U can choose the wrong magnetic order, or give one to a crystal that really has none."], "caution": "The crystal's structure or ground state is in some doubt; see the notes after the results.", "values": {"filled_shells": {"Co 3d": {"electrons_per_atom": 7.2, "centre_eV": -4.03, "lower_mark_eV": -6.5, "upper_mark_eV": -2.0}, "Pt 5d": {"electrons_per_atom": 7.9, "centre_eV": -4.17, "lower_mark_eV": -8.3, "upper_mark_eV": -1.5}, "O 2p": {"electrons_per_atom": 4.9, "centre_eV": -5.5, "lower_mark_eV": -8.5, "upper_mark_eV": -2.0}}, "shares_within_0.3_eV_of_the_valence_band_top_percent": {"Pt 5d": 78, "O 2p": 10, "the rest": 12}, "shares_within_0.3_eV_of_the_conduction_band_bottom_percent": {"Pt 5d": 56, "O 2p": 29, "Co 3d": 2, "the rest": 13}, "shares_of_the_highest_filled_state_percent": {"Pt 5d": 76, "O 2p": 13, "Co 3d": 1, "the rest": 10}, "shares_of_the_lowest_empty_state_percent": {"Pt 5d": 58, "O 2p": 27, "Co 3d": 2, "the rest": 12}}, "structure": {"cell": {"a": 7.067, "b": 9.928, "c": 3.187}, "sites": [["Co", "2a", 0, 0, 0], ["Pt", "2b", 0.5, 0, 0], ["Pt", "4f", 0.25, 0.25, 0.5], ["O", "4j", 0, 0.1482, 0.5], ["O", "8p", 0.2133, 0.3725, 0]], "relaxed_in": "r²SCAN+U (U = 2.3 eV on Co)", "starting_structure": "a calculated one from the Materials Project"}, "ground_state": {"method": "r²SCAN+U", "program": "our DFT code", "energy_above_hull_meV_per_atom": 0, "magnetic_order": "antiferromagnetic"}, "notes_on_the_results": {"notes": ["The remaining notes are on the crystal's structure and ground state.", "The electrons with a U may settle in several states, and this is the lowest that a search found in this cell."]}, "run_times": {"this_property": ["Our DFT code, r²SCAN+U single point with density of states (20 atoms, 6×6×6 k-mesh, 12×12×12 k-mesh for the density of states, spin-polarised): 56 s on 16 vCPUs (AMD EPYC)."]}}